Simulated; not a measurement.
{"formula": "LaIr2GaSn", "space_group": "P4/nmm", "property": "Mössbauer parameters", "of": {"nucleus": "119Sn"}, "method": {"name": "r²SCAN", "program": "dft", "known_error": "In our tests its isomer shifts missed 27 measured ones by 0.12 mm/s on average, and its splittings were typically a quarter off, and too large for tin(II)."}, "notes": ["The parameters are for atoms at rest. Velocities are for the γ ray of 23.87 keV. The splitting has the sign of eQVzz, for the excited level's tabulated quadrupole moment Q of −132 mb (Stone, IAEA, INDC(NDS)-0833, 2021).", "The isomer shift is against CaSnO₃ or SnO₂, from the density at the nucleus by a straight line that is fitted to the measured shifts of 27 sites. How well it ranks similar crystals hasn't been tested.", "Spin–orbit coupling is left out, which can move the gradients at and beside Ir and Sn. In our tests it moved some heavy elements' by next to nothing, and Bi's in Bi₂Se₃ by over half."], "structure": {"origin_choice": 2, "cell": {"a": 4.377, "c": 10.701}, "sites": [["La", "2c", 0.25, 0.25, 0.2597], ["Ir", "2a", 0.75, 0.25, 0], ["Ir", "2c", 0.25, 0.25, 0.6187], ["Ga", "2b", 0.75, 0.25, 0.5], ["Sn", "2c", 0.25, 0.25, 0.8647]], "relaxed_in": "r²SCAN", "starting_structure": "a guess, made by putting other elements into a known structure and scaling its cell"}, "values": {"sites": {"Sn": {"isomer_shift_mm_per_s": 1.51, "quadrupole_splitting_mm_per_s": 0.47, "Vzz_1e21_V_per_m2": -5.69, "asymmetry": 0, "Vzz_axis": "along c (towards a neighbouring Ir)"}}}, "ground_state": {"method": "r²SCAN", "program": "dft", "energy_above_hull_meV_per_atom": 44, "magnetic_order": "none"}, "notes_on_the_results": {"notes": ["By Löwdin's projections, Sn's valence shell holds 1.34 s and 2.85 p electrons, of which the p orbital along the axis of Vzz holds 0.97 electrons, and the two across it 0.94 each on average. These counts move charge from anions to cations, so they compare only between sites with like neighbours, and to about 0.03 electron. In our tests an imbalance of under 0.2 electron followed the gradient poorly. In a few test crystals an s electron was worth about +3.6 mm/s of shift, and a p electron −0.4."]}, "run_times": {"this_property": ["r²SCAN single point with electric field gradients, 2 runs (10 atoms): 13 s (968 k-points) and 23 s (1,960 k-points) on 16 vCPUs (AMD EPYC).", "r²SCAN single point (10 atoms, 432 k-points): 30 s on 4 vCPUs (AMD EPYC).", "Together these used 12 vCPU-minutes."]}}